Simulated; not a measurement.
{"formula": "Cs2AgBiCl6", "space_group": "Fm-3m", "property": "relaxed structure and ground state", "method": {"name": "r²SCANh", "program": "dft", "in_general": "The crystal is relaxed with density functional theory in a plane-wave PAW code, using r²SCANh, a hybrid of r²SCAN with a tenth of exact exchange, with spin. DFT starts from a learned potential's guess (PET-MAD or PET-OMat) where that lies near the starting structure, and from the starting structure too where the guess goes far. A few collinear magnetic orders are tried wherever a moment survives, and the relaxation keeps the starting symmetry unless such an order lowers it. All this is at 0 K, for perfectly ordered crystals, without zero-point energy, spin–orbit coupling, a Hubbard U or long-range dispersion forces. Here r²SCAN relaxes each crystal first and searches its magnetic orders. r²SCANh then relaxes it again on a coarser k-mesh, and its energy is corrected to the usual mesh by the change that r²SCAN shows between the two. That leaves an error of about 2 meV per atom in an insulator, and up to 20 in a metal. Where both functionals give a crystal no moments and a gap of over 0.15 eV, and r²SCAN shows that the coarser mesh displaces its structure, that is corrected in the same way.", "caveats": ["Spin–orbit coupling, which is left out, may narrow this gap. In our tests on 266 insulators with bismuth, pooled over methods from PBE and r²SCAN to hybrids and G₀W₀, it took 0.45 eV off the gap in the median, and up to 1.7."]}, "values": {"volume_Å3_per_atom": 31.6, "density_g_per_cm3": 4.18, "formation_energy_eV_per_atom": -1.596, "band_gap_eV": 2.85, "least_direct_gap_eV": 3.86, "magnetic_order": "none"}, "structure": {"cell": {"a": 10.812}, "sites": [["Cs", "8c", 0.25, 0.25, 0.25], ["Ag", "4a", 0, 0, 0], ["Bi", "4b", 0.5, 0.5, 0.5], ["Cl", "24e", 0.2502, 0, 0]], "relaxed_in": "r²SCANh", "starting_structure": "a measured one from the Crystallography Open Database", "before_relaxation": {"space_group": "Fm-3m", "cell": {"a": 10.793}, "sites": [["Cs", "8c", 0.25, 0.25, 0.25], ["Ag", "4a", 0, 0, 0], ["Bi", "4b", 0.5, 0.5, 0.5], ["Cl", "24e", 0.2522, 0, 0]]}}, "measured": ["Measured at an unlisted temperature: a = 10.793 Å (Gao et al., RSC Advances, 2024; COD 7249637). The relaxed volume is 0.5% larger. In the measured cell, the relaxed fractional coordinates put every atom within 0.03 Å of its measured place."], "notes_on_the_results": {"notes": ["Relaxed Cs₂AgBiCl₆: space group Fm-3m, 10 atoms in the primitive cell, 31.60 Å³ per atom, 4.18 g/cm³", "Neighbours: Cs has 12 Cl at 3.82 Å [CsCl₁₂ cuboctahedron]. Ag has 6 Cl at 2.70 Å [AgCl₆ octahedron]. Bi has 6 Cl at 2.70 Å [BiCl₆ octahedron]. Cl has 1 Bi at 2.70 Å, 1 Ag at 2.70 Å (Bi–Cl–Ag 180°) and 4 Cs at 3.82 Å.", "Formation energy: −1.596 eV per atom, from bcc Cs (space group Im-3m), fcc Ag (space group Fm-3m), rhombohedral Bi (space group R-3m) and Cl₂ molecules.", "Magnetism: no moments.", "r²SCAN had relaxed the crystal to 31.65 Å³ per atom.", "Band gap (r²SCANh): 2.85 eV, indirect, from X to L. The least direct gap is 3.86 eV, at a point near k = (0.76, 0.5, 0.24). Spin–orbit coupling, which is left out, may narrow this gap. In our tests on 266 insulators with bismuth, pooled over methods from PBE and r²SCAN to hybrids and G₀W₀, it took 0.45 eV off the gap in the median, and up to 1.7. On this structure r²SCAN's gap is 2.22 eV, and its least direct gap is 3.21 eV. Here k is in the reciprocal axes of the conventional cell."]}, "run_times": {"this_calculation": ["r²SCAN single point, 4 runs (10 atoms): from 4 s (16 k-points) to 8 s (3×3×3 k-mesh, spin-polarised) on 4 vCPUs, summing to 24 s.", "r²SCAN relaxation (10 atoms, 3×3×3 k-mesh, 3 steps): 9 s on 4 vCPUs (Intel Xeon).", "r²SCANh relaxation (10 atoms, 16 k-points, 4 steps): 32 s on 16 vCPUs (AMD EPYC).", "r²SCAN single point with band energies, 4 runs (10 atoms, 3×3×3 k-mesh): from 5 s (bands at 22 k-points) to 8 s (bands at 15 k-points) on 4 vCPUs, summing to 25 s.", "r²SCANh single point with band energies (10 atoms, 3×3×3 k-mesh, bands at 3 k-points): 23 s on 16 vCPUs (AMD EPYC).", "Together these used 19 vCPU-minutes."]}}